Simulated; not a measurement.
{"formula": "C14H12Cl3N5Os", "space_group": "C2/c", "property": "spin–orbit splittings at the band edges", "method": {"name": "r²SCAN with spin–orbit coupling", "program": "dft", "known_error": "In our tests on 11 semiconductors with no atom heavier than tellurium, r²SCAN's split-off energies were typically 5% under the measured ones (in Carrier and Wei, arXiv:cond-mat/0403409), while its gaps are usually too narrow, and its spin splittings have had only one test against measurement (Sakano et al., arXiv:1205.3005)."}, "notes": ["The bands, and so the gap, were made self-consistent with spin–orbit coupling, with no atom moved.", "The crystal has an inversion, which with time reversal keeps every level twofold, so no band's spins are split.", "Coordinates of k are in the reciprocal axes of the conventional cell."], "caution": "The crystal's structure or ground state is in some doubt; see the notes after the results.", "structure": {"cell": {"a": 14.286, "b": 12.387, "c": 9.171, "beta": 102.95}, "sites": [["Os", "4e", 0, 0.1995, 0.25], ["C", "8f", 0.0909, 0.389, 0.9515], ["C", "8f", 0.1263, 0.3321, 0.8467], ["C", "8f", 0.1521, 0.4502, 0.0644], ["C", "8f", 0.2123, 0.2065, 0.2298], ["C", "8f", 0.2144, 0.1011, 0.0317], ["C", "8f", 0.2256, 0.3375, 0.8539], ["C", "8f", 0.2503, 0.0438, 0.9244], ["N", "4e", 0, 0.3314, 0.25], ["N", "8f", 0.1227, 0.1753, 0.1699], ["N", "8f", 0.1238, 0.1119, 0.0501], ["H", "8f", 0.0149, 0.3857, 0.9502], ["H", "8f", 0.0619, 0.0833, 0.9839], ["H", "8f", 0.0804, 0.2832, 0.7618], ["H", "8f", 0.1211, 0.4922, 0.1461], ["H", "8f", 0.2028, -0.001, 0.8371], ["H", "8f", 0.2274, 0.2566, 0.3284], ["Cl", "4e", 0, 0.9898, 0.25], ["Cl", "8f", 0.0936, 0.1763, 0.4948]], "relaxed_in": "r²SCAN+rVV10", "starting_structure": "a measured one from the Crystallography Open Database"}, "values": {"r²SCAN_gap_without_the_coupling_eV": 1.98, "r²SCAN_gap_with_the_coupling_eV": 1.93, "valence_top_at": "zone-boundary point k = (1, 0, 0)", "conduction_bottom_at": "near k = (0, 0.5, 0)", "valence_spin_splitting_meV": 0, "valence_spin_splitting_coefficient_α_eV_Å": 0, "conduction_spin_splitting_meV": 0, "conduction_spin_splitting_coefficient_α_eV_Å": 0}, "ground_state": {"method": "r²SCAN+rVV10", "program": "dft", "energy_above_hull_meV_per_atom": 299, "magnetic_order": "none"}, "notes_on_the_results": {"notes": ["Without the coupling, the conduction edge at the zone-boundary point k = (1, 0, 0) has three levels within 229 meV. With it, the second pair of levels there lies 156 meV higher than the first, and the third 336 meV higher. The closest fit to one threefold level has a split-off energy of 207 meV, with the reverse of the coupling's sign in p orbitals. That doesn't count as a value, since without the coupling another level lies only 22 meV beyond them, and may be among those pairs.", "Without the coupling, the valence edge isn't a threefold level that lies clear of the other bands, so it gets no split-off energy.", "The remaining notes are on the crystal's structure and ground state.", "Its volume ends 6% smaller and its cell's b ends 6% shorter than in the measured structure from which it began. The calculation leaves out thermal and zero-point expansion.", "In our tests on crystals of molecules, so narrow a gap in r²SCAN+rVV10 was typically 25 to 40% narrower than HSE06's."]}, "run_times": {"this_property": ["r²SCAN single point, 2 runs (70 atoms): 7 s (12 k-points) and 33 s (50 k-points) on 16 vCPUs (Intel Xeon).", "r²SCAN single point with band energies, 3 runs (70 atoms, 12 k-points): from 18 s (bands at 17 k-points) to 35 s (bands at 58 k-points) on 16 vCPUs (Intel Xeon), summing to 82 s.", "r²SCAN+SOC single point with band energies (70 atoms, 12 k-points, with a search for the band edges over many further k-points): 25 s on 16 vCPUs (Intel Xeon).", "Together these used 39 vCPU-minutes."]}}